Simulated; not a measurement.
{"formula": "Zr2Ni2GaSb", "space_group": "I-42d", "property": "refractive index and optical absorption", "method": {"name": "r²SCAN by independent particles, moved to HSE06's gap, without excitons, local fields, phonons or spin–orbit coupling", "program": "dft", "known_error": "In our tests on 54 crystals with direct gaps over 1.2 eV, it missed the refractive index measured below the gap by 3% on average, while Abbe numbers were about a quarter too high, and absorption near the edge was often only half the measured."}, "notes": ["If p, d or f levels of Sb form a band edge, spin–orbit coupling mixes them, which can brighten a weak or forbidden transition, though not one that parity forbids.", "The onsets share the error of HSE06's gap. In our tests on eight compounds of Cr, Fe, Co or Ni without moments, HSE06's gap was always wider than the measured one, by 0.5 to 2.3 eV, about as much as it lay above plain r²SCAN's.", "The remaining notes are on the crystal's structure and ground state.", "In an intermetallic compound, boride, carbide or silicide of a transition metal, the gap in r²SCAN can be too wide as well as too narrow."], "values": {"refractive_index_at_long_wavelengths": 4.51, "electronic_permittivity": 20.3, "refractive_index_at_589_nm": 4.61, "refractive_index_at_589_nm_by_polarisation": {"across c": 4.47, "along c": 4.89}, "birefringence_at_long_wavelengths": 0.008, "birefringence_at_589_nm": 0.423, "abbe_number": null, "onset_of_direct_absorption_at_1_per_μm_eV": 0.84, "onset_above_band_gap_eV": 0.14, "onset_of_direct_absorption_at_10_per_μm_eV": 1.35, "direct_absorption_at_589_nm_per_μm": 44, "efficiency_of_an_ideal_solar_cell_0.5_μm_thick_by_direct_absorption_percent": 20.7}, "structure": {"cell": {"a": 6.005, "c": 11.986}, "sites": [["Zr", "8c", 0, 0, 0.2427], ["Ni", "8d", 0.2495, 0.25, 0.125], ["Ga", "4a", 0, 0, 0], ["Sb", "4b", 0, 0, 0.5]], "relaxed_in": "r²SCAN", "starting_structure": "a calculated one from the Open Quantum Materials Database"}, "ground_state": {"method": "r²SCAN", "program": "dft", "energy_above_hull_meV_per_atom": 0, "magnetic_order": "none"}, "notes_on_the_results": {"notes": ["Every transition is moved down by 0.01 eV, which makes the least direct gap 0.70 eV, as in HSE06. That is also its band gap.", "The transition across r²SCAN's least direct gap, at Γ, is forbidden or nearly so: its Kane energy 2|p|²/m is under 0.01 eV. The first transition at that point whose mean Kane energy is 1 eV or more lies 1.72 eV higher.", "The polarisations' onsets lie close together: their spread, from where one reaches 1 per μm to where all do, is 0.01 eV.", "Up to 8 eV, the mean ε₂, smoothed, has peaks of 20 at 1.8 eV and 25 at 3.3 eV.", "Light of 589 nm lies above the direct gap, so the index there is the real part of a complex one, which we haven't tested and which can change fast with the wavelength. The mean index doesn't rise from 656 nm to 486, where it is 4.83 and 4.27, so it has no Abbe number.", "Sunlight (AM1.5G) offers 60.5 mA/cm² above the band gap of 0.70 eV, of which a film 500 nm thick on a mirror, with no reflection at its front, absorbs 53.1. With only the radiative loss of a perfect absorber with that gap, a film's efficiency would be 20.7%."]}, "run_times": {"this_property": ["HSE06 single point with band energies (12 atoms, 75 k-points, bands at 6 k-points): 65 s on 16 vCPUs (AMD EPYC).", "r²SCAN single point with independent-particle optics, 2 runs (12 atoms, 147 k-points): 34 s (1 k-point for the optics, 57 empty bands) and 12 min (84 empty bands) on 4 vCPUs (AMD EPYC).", "Together these used 67 vCPU-minutes."]}}